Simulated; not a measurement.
{"formula": "HfZr5", "space_group": "P6/mmm", "property": "electron–phonon coupling and superconductivity", "method": {"name": "Harmonic phonons and their coupling to the electrons by linear response in r²SCAN, without spin–orbit coupling, and then the isotropic Eliashberg equations, with an assumed μ* of 0.13, the conventional value (arXiv:cond-mat/9604124), which we take at the phonons' root mean square energy", "program": "dft", "known_error": "In our tests on 39 superconductors it gave 0.3 to 5.5 times the measured transition temperature, and typically 1.3 times, on 20 its λ was typically 1.5 times the value inferred from experiment, and a few metals that hardly superconduct, or don't, got transitions of up to 12 K."}, "notes": ["The mesh of phonons stands for a supercell 13 Å wide. The electrons' smearing of 0.4 eV, with which the phonons were calculated, can hide a weak charge-density wave. For the sums over the Fermi surface, the phonons and their coupling were interpolated onto a much denser mesh.", "Our own script gets the gap at 0 K, which is Δ and not 2Δ, from the isotropic transition by Mitrović's fit, the coherence length from that gap, and the penetration depth from λ and the plasma energy, as means over directions for a crystal without defects."], "caution": "Some of these results are doubtful; see the notes after them.", "values": {"electron_phonon_coupling_lambda": 0.46, "lambda_by_the_element_that_moves": {"Hf": 0.08, "Zr": 0.38}, "three_lowest_branches_share_of_lambda_percent": 20, "most_strongly_coupled_share_of_the_zone_that_gives_half_of_lambda_percent": 40, "superconducting_temperature_K": 0.71, "superconducting_temperature_at_other_mu_star_K": {"0.10": 1.3, "0.16": 0.31}, "superconducting_temperature_anisotropic_K": 0.69, "superconducting_temperature_by_mcmillans_formula_K": 0.8, "superconducting_temperature_by_allen_and_dynes_formula_K": 0.81, "superconducting_gap_meV": 0.11, "london_penetration_depth_nm": 63, "coherence_length_nm": 560, "sommerfeld_coefficient_with_phonon_enhancement_mJ_per_K2_per_mol_of_formula_units": 15, "states_of_both_spins_at_fermi_level_per_eV_per_atom": 0.7, "plasma_energy_eV": 3.8, "root_mean_square_fermi_speed_1e6_m_per_s": 0.42, "coupling_weighted_logarithmic_mean_phonon_energy_meV": 15, "coupling_weighted_root_mean_square_phonon_energy_meV": 16, "lambda_times_mean_square_phonon_energy_meV2": 120, "phonon_energy_below_which_half_of_lambda_lies_meV": 14, "highest_phonon_energy_meV": 27}, "structure": {"cell": {"a": 5.026, "c": 6.282}, "sites": [["Hf", "1a", 0, 0, 0], ["Zr", "1b", 0, 0, 0.5], ["Zr", "4h", "1/3", "2/3", 0.2486]], "relaxed_in": "r²SCAN", "starting_structure": "a calculated one from the Alexandria database"}, "ground_state": {"method": "r²SCAN", "program": "dft", "energy_above_hull_meV_per_atom": 1, "magnetic_order": "none"}, "notes_on_the_results": {"notes": ["The density of states is averaged over much less than 0.1 eV, and a mean over that range differs from it.", "The anisotropic transition temperature is from equations that let the gap vary over the Fermi surface, and follow the density of states away from the Fermi level. At a quarter of that temperature, the middle 90% of the states at the Fermi level have gaps of 0.090 to 0.124 meV, a spread of 33% of their mean. With a transition under 1 K, that spread is unsure, and isn't among the values.", "With an eighth of the points on the mesh for the Fermi surface, λ comes out within 1%, and the transition within 0.1 K. The full mesh's density of states is within 3% of the converged one. The phonons' own mesh wasn't refined. At q = (0.5, 0, 0) and q = (0.5, 0, 0.5) in the reciprocal axes of the cell that is given, where a distortion would double the primitive cell, the phonons are merely interpolated, so an instability there could be missed."]}, "run_times": {"this_property": ["r²SCAN single point, 2 runs (6 atoms): 6 s (100 k-points) and 19 s (800 k-points) on 4 vCPUs (Intel Xeon).", "r²SCAN relaxation (6 atoms, 384 k-points, 2 steps): 13 s on 4 vCPUs (Intel Xeon).", "r²SCAN DFPT electron–phonon coupling with its ground state, Boltzmann resistivity and Eliashberg equations (6 atoms, 486 k-points, 18-point q-mesh, 9,216-point fine k- and q-mesh): 8.3 min on 60 vCPUs (Intel Xeon).", "Together these used 8.3 vCPU-hours."]}}